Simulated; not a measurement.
{"formula": "ZrPdZnIn", "space_group": "F-43m", "property": "orbital make-up of the electronic states", "method": {"name": "r²SCAN, with Löwdin's projections of the states", "program": "our DFT code", "known_error": "In our tests on 61 crystals, our DFT code and VASP agreed within 0.05 eV on a centre and 1 point on a share nine times in ten, but another choice of orbitals often changes a share by 10 to 60% of itself, and typically moves a centre by 0.1 eV, or by 0.3 for an early metal's d and 0.7 for a metal's p."}, "notes": ["Our DFT code projects the states on free atoms' orbitals, made orthogonal by Löwdin's method, and our own script averages over energy, so counts and shares are approximate.", "A shell's centre is the mean energy of the middle 80% of its filled states, over all its element's atoms, and its marks are the means around their 10% and 90% points. Its count includes its share of the bonds, so a formally empty shell has one too.", "In our tests against measurement (in arXiv:1505.05245 and arXiv:2007.11150), r²SCAN put the d states of Zn and Cd 1.6 to 3.2 eV too high.", "Energies are from the Fermi level, and states are counted down to −12 eV, or −17 for Zr 4d, Zn 3d, In 5s and In 5p. A shell may have gaps between its marks, so its centre is a mean and needn't be a level. Weight in a distant band can pull a mark far out, and the centre too.", "Densities of states are of both spins, and are converged to about 5%, except beside narrow peaks and in dips. Those at the Fermi level are averaged over about 0.1 eV, so beside a steep edge they take in its tail.", "The rest of the states lies in shells that aren't named, such as most elements' outer s, or in no orbital, as between the atoms. Most metals' empty p shells aren't projected on, so their neighbours' counts and shares take in part of that weight.", "These states are calculated without spin–orbit coupling, which would split In 5p."], "structure": {"cell": {"a": 6.574}, "sites": [["Zr", "4a", 0, 0, 0], ["Pd", "4c", 0.25, 0.25, 0.25], ["Zn", "4d", 0.75, 0.75, 0.75], ["In", "4b", 0.5, 0.5, 0.5]], "relaxed_in": "r²SCAN", "starting_structure": "a calculated one from the Alexandria database"}, "values": {"filled_shells": {"Zr 4d": {"electrons_per_atom": 3.3, "centre_eV": -2.71, "lower_mark_eV": -6.2, "upper_mark_eV": -0.7}, "Pd 4d": {"electrons_per_atom": 9.3, "centre_eV": -3.89, "lower_mark_eV": -5.0, "upper_mark_eV": -2.5}, "Zn 3d": {"electrons_per_atom": 9.9, "centre_eV": -8.12, "lower_mark_eV": -8.3, "upper_mark_eV": -7.9}, "In 5s": {"electrons_per_atom": 1.2, "centre_eV": -7.02, "lower_mark_eV": -8.9, "upper_mark_eV": -2.8}, "In 5p": {"electrons_per_atom": 2.8, "centre_eV": -3.54, "lower_mark_eV": -6.8, "upper_mark_eV": -1.2}}, "states_at_the_fermi_level_per_eV_per_atom": 0.34, "mean_states_per_eV_per_atom_in_ranges_from_the_fermi_level": {"−1.5 to 0 eV": 0.35, "−0.3 to 0 eV": 0.28, "0 to 0.3 eV": 0.48, "0 to 1.5 eV": 0.77}, "shares_at_the_fermi_level_percent": {"Zr 4d": 51, "In 5p": 15, "Pd 4d": 13, "In 5s": 2, "Zn 3d": 1, "the rest": 18}, "states_at_the_fermi_level_per_eV_per_atom_of_its_element": {"Zr 4d": 0.69, "Pd 4d": 0.18, "Zn 3d": 0.007, "In 5s": 0.022, "In 5p": 0.21}}, "ground_state": {"method": "r²SCAN", "program": "our DFT code", "energy_above_hull_meV_per_atom": 45, "magnetic_order": "none"}, "notes_on_the_results": {"notes": ["Within 1.5 eV of the Fermi level the density of states, per eV and atom and averaged over about 0.1 eV, is highest (2.30) at +1.10 eV. It stays above half of that from +0.93 to +1.23 eV. Within 1.5 eV of the Fermi level it is lowest (0.16) at −0.70 eV."]}, "run_times": {"this_property": ["Our DFT code, r²SCAN single point with density of states (4 atoms, 9×9×9 k-mesh, 17×17×17 k-mesh for the density of states): 15 s on 4 vCPUs (AMD EPYC)."]}}